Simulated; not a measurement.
{"formula": "Ba2NpTiO6", "space_group": "Fm-3m", "property": "orbital make-up of the electronic states", "method": {"name": "r²SCAN+U (U = 1 eV on Np and 1.4 eV on Ti), with Löwdin's projections of the states", "program": "dft", "known_error": "We haven't tested it with a U on an f shell, and without a U another choice of orbitals often changes a share by 10 to 60% of itself, and typically moves a centre by 0.1 eV, or by 0.3 for an early metal's d and 0.7 for a metal's p."}, "notes": ["The DFT code projects the states on free atoms' orbitals, made orthogonal by Löwdin's method, and our own script averages over energy, so counts and shares are approximate.", "A shell's centre is the mean energy of the middle 80% of its filled states, over all its element's atoms, and its marks are the means around their 10% and 90% points. Its count includes its share of the bonds, so a formally empty shell has one too.", "What a shell has below the lowest energy that is counted, as in the 2s bands of N, O and F, is left out, so its count can be short.", "Energies are from the valence-band top, and states are counted down to −12 eV, or −17 for Ba 5p. A shell may have gaps between its marks, so its centre is a mean and needn't be a level. Weight in a distant band can pull a mark far out, and the centre too.", "The U lowers the filled states of the shell that it acts on and raises the empty ones, so these figures depend on its size.", "In reality the 5f states of Np are much changed by spin–orbit coupling and by correlation, which are left out, so their figures are only a rough guide.", "The shares of the highest filled and the lowest empty state are means over any states that are degenerate with them. Those within 0.3 eV can differ, since a flatter band nearby can outweigh that state.", "The rest of the states lies in shells that aren't named, such as most elements' outer s, or in no orbital, as between the atoms. Most metals' empty p shells aren't projected on, so their neighbours' counts and shares take in part of that weight.", "The empty d shell of Ba is projected on for the shares, and not for the counts.", "The d shells of Ba and Np are wide enough to take in part of the neighbours' states, so their weight in the filled states can be too high.", "These states are calculated without spin–orbit coupling, which would split Ba 5p.", "The remaining notes are on the crystal's structure and ground state.", "The ground state's moments on neptunium are the spins alone, without the orbital moments that spin–orbit coupling brings. The real moments on neptunium, and their order, may be quite different, or they may vanish.", "With spin–orbit coupling a gap in r²SCAN+U is usually too narrow, so it needn't be nearer the real one than the gap without.", "r²SCAN+U can choose the wrong magnetic order, or give one to a crystal that really has none."], "caution": "The crystal's structure or ground state is in some doubt; see the notes after the results.", "structure": {"cell": {"a": 8.414}, "sites": [["Ba", "8c", 0.25, 0.25, 0.25], ["Np", "4a", 0, 0, 0], ["Ti", "4b", 0.5, 0.5, 0.5], ["O", "24e", 0.2644, 0, 0]], "relaxed_in": "r²SCAN+U (U = 1 eV on Np and 1.4 eV on Ti)", "starting_structure": "a calculated one from the Open Quantum Materials Database"}, "values": {"filled_shells": {"Ba 5p": {"electrons_per_atom": 5.9, "centre_eV": -12.31, "lower_mark_eV": -12.5, "upper_mark_eV": -11.6}, "Np 6d": {"electrons_per_atom": 1.5, "centre_eV": -3.97, "lower_mark_eV": -5.0, "upper_mark_eV": -2.8}, "Np 5f": {"electrons_per_atom": 3.8, "centre_eV": -1.05, "lower_mark_eV": -3.5, "upper_mark_eV": -0.1}, "Ti 3d": {"electrons_per_atom": 1.9, "centre_eV": -4.19, "lower_mark_eV": -5.0, "upper_mark_eV": -2.9}, "O 2p": {"electrons_per_atom": 4.9, "centre_eV": -3.22, "lower_mark_eV": -4.7, "upper_mark_eV": -1.8}}, "shares_within_0.3_eV_of_the_valence_band_top_percent": {"Np 5f": 79, "O 2p": 16, "Ti 3d": 2, "Ba 5d": 1, "the rest": 1}, "shares_within_0.3_eV_of_the_conduction_band_bottom_percent": {"Ti 3d": 67, "Np 5f": 13, "Np 6d": 9, "O 2p": 5, "Ba 5d": 4, "the rest": 2}, "shares_of_the_highest_filled_state_percent": {"Np 5f": 73, "O 2p": 26, "the rest": 1}, "shares_of_the_lowest_empty_state_percent": {"Ti 3d": 71, "Np 6d": 19, "Ba 5d": 7, "O 2p": 3, "the rest": 1}}, "ground_state": {"method": "r²SCAN+U", "program": "dft", "energy_above_hull_meV_per_atom": 13, "magnetic_order": "antiferromagnetic"}, "notes_on_the_results": {"notes": ["The highest energy at which Ba 5p holds most of the states is −12.10 eV, and the next band begins 6.70 eV above that.", "The remaining notes are on the crystal's structure and ground state.", "The electrons with a U may settle in several states, and this is the lowest that a search found in this cell."]}, "run_times": {"this_property": ["r²SCAN+U single point with density of states, 2 runs (20 atoms, 5×5×5 k-mesh, 11×11×11 k-mesh for the density of states, spin-polarised): 2.2 to 2.4 min each on 16 vCPUs (Intel Xeon).", "Of these, the runs added for the analysis of the shells (methods run: r²SCAN+U) used 39 vCPU-minutes.", "Of these, the runs added for the analysis of the band edges (methods run: r²SCAN+U) used 35 vCPU-minutes.", "A calculation may also rest on runs that weren't added for it."]}}